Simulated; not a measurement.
{"formula": "EuRu4P12", "space_group": "Im-3", "property": "Bader charges", "method": {"name": "r²SCAN, with Bader's analysis of the density", "program": "our DFT code", "known_error": "In our tests on over 100 crystals, our DFT code's and VASP's mean charges of an element differed by 0.01 e in the median, and by about 0.3 e at most, in perchlorates, where our DFT code's match a calculation with all the electrons."}, "notes": ["A Bader charge is not an oxidation state: in a salt it's usually smaller, and in an alloy it also counts how the atoms share the space.", "Our own script averages the atoms' charges, and gives any maximum of the density on a bond between two like atoms of a non-metal or metalloid to those atoms.", "Electrons between the atoms, as in an electride, count as an atom's unless the density has a maximum there.", "The remaining notes are on the crystal's structure and ground state.", "r²SCAN puts Eu's filled 4f levels too high, which narrows the gap of a compound of divalent Eu or closes it, and its volume can be 5% too small.", "r²SCAN can choose the wrong magnetic order in a metal."], "values": {"mean_charges_e": {"Eu": 1.52, "Ru": 0.06, "P": -0.15}, "mean_basin_volumes_Å3": {"Eu": 17.2, "Ru": 15.1, "P": 15.4}}, "structure": {"cell": {"a": 8.068}, "sites": [["Eu", "2a", 0, 0, 0], ["Ru", "8c", 0.25, 0.25, 0.25], ["P", "24g", 0, 0.1432, 0.3587]], "relaxed_in": "r²SCAN", "starting_structure": "a calculated one from the Materials Project"}, "ground_state": {"method": "r²SCAN", "program": "our DFT code", "energy_above_hull_meV_per_atom": 0, "magnetic_order": "ferromagnetic"}, "run_times": {"this_property": ["Our DFT code, r²SCAN single point with Bader charges (17 atoms, 8×8×8 k-mesh, spin-polarised): 28 s on 16 vCPUs (AMD EPYC)."]}}